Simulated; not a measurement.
{"property": "capture of carriers at a defect's level", "host": "wurtzite ZnO", "formula": "ZnO", "space_group": "P6_3mc", "defect": "Ir on a site of Zn", "symbol": "Ir_Zn", "level": "(+1/0)", "series": ["Capture at the levels of Ir_Zn in wurtzite ZnO", "Capture at the (+1/0) level of Ir_Zn in wurtzite ZnO, alone and with a neighbouring defect", "Capture at the (+1/0) level of defects on a site of Zn in wurtzite ZnO", "Capture at the (+1/0) level of Ir on a cation's site, in several hosts"], "method": "Every value is calculated by DFT, and not measured, in our plane-wave PAW DFT code. Each is under its method's name: the screened hybrid HSE06; DD-r²SCAN, which is r²SCAN with a share of 1/ε∞ = 0.229 of unscreened exact exchange; the middle-range hybrid HISS; or plain r²SCAN, whose gap is too narrow. The cell has 140 sites, on r²SCAN's lattice, with one mean-value k-point and smooth cutoffs centred on 510 eV (HSE06 and HISS) and 570 eV (DD-r²SCAN and r²SCAN). Each charge's start came from a search of many sites, shapes and spins in r²SCAN and HSE06. HSE06 relaxed those starts. To find two states that a downhill path joins, one charge's structure is then given the other charge and relaxed. Each method relaxed both states at those spins, and followed each along the line through the minima, with closed shells kept unpolarised. Lower electronic states were searched for at both minima's structures, and not at the other points. The points take a looser SCF tolerance than the default, which moved a test's energy by under 0.2 meV. Where the carrier leaves its orbital on the defect, the difference of the two curves is extended as a straight line. Levels have Kumagai and Oba's correction (Phys. Rev. B 89, 195205), and count from that method's own band edges. The ions beyond the cell are added, as a second vibration that a point charge displaces, to the relaxation energies, Huang–Rhys factors, light, barriers and cross-sections. Cross-sections follow Alkauskas, Yan and Van de Walle (Phys. Rev. B 90, 075202), on each method's anharmonic curves. All take HSE06's electron–phonon coupling with the bands within 26 meV of the edge, uncorrected for the cell's charge, and a point charge's Sommerfeld factor at HSE06's harmonic mean mass. That analysis is by our own code. There is no spin–orbit coupling, dispersion term, vibrational entropy or narrowing of the gap by vibrations.", "lab_check": {"result": "This kind missed most of the marks that were set before it was compared with measurements. Only its levels passed. The figures are HSE06's, mostly for Si, Ge and GaN, and no gate oxide or silicon nitride was checked.", "levels": "Passed in HSE06 and DD-r²SCAN, and missed in the other two. 55 of 57 were found, and missed by 0.13 eV on average (10% of the gap), and by up to 0.67. DD-r²SCAN's missed by 0.13, HISS's by 0.18 and r²SCAN's by 0.28. Differences within a host missed by 0.14 eV, which is 90% of their mean size, though those over 0.2 eV had the right sign in 93% of pairs. The only three in oxides (Ga₂O₃ and ZnO) were all about 0.4 eV too shallow (34 to 71% of their depth). HSE06's gaps of GaN and AlN are 8% too narrow, and the other hybrids' 5 to 16% too wide. Oxides' gaps may be further off.", "relaxation_energies": "Missed. 20 were too large by 0.17 eV on average (53% of the measured mean), as an offset and not a factor, and the other hybrids' were larger still. In GaN about 0.07 eV of that comes from how the measured ones are defined. Changes within a host were good to 28%, and those over 0.1 eV had the right sign in 96% of pairs. Ten phonon energies were 37% too low, largely as they leave out the ions beyond the cell.", "light": "Missed. All 16 energies were too low, by 0.45 eV on average (17%; DD-r²SCAN's missed by 12% and HISS's by 11%) and by up to 1.3 in ZnO, though changes over 0.2 eV within a host all had the right sign. Ten widths in GaN were within 11% on average, but their order was unreliable.", "cross_sections": "Missed badly. 30 of 44 got a value. The 16 that release under three times their relaxation energy were off by a median factor of 10, and by up to 10⁵. The other 14 were off by a median factor of about 6,000, and by up to 10¹⁰ or more, nearly all too low, as were all 7 at attractive centres.", "barriers": "Missed. The cross-sections' own had a value for only 11, which missed by 0.02 eV on average, or as much as their size. Of the 16 classical barriers on the curves, 8 were under 0.1 eV, and the rest were 0.12 to 2.3 eV. So a high barrier or a small cross-section here doesn't show that the real capture is slow."}, "known_error": "A random sample, of 69 levels of 25 defects, was repeated in HSE06 in a cell about twice as large, at one k-point. In gaps over 2 eV the levels moved by 0.3% of the gap on average, the relaxation energies by 1.5% of their mean and the barriers by 5% of theirs. In narrower gaps those were 1.3%, 7% and 27%, the last mostly in a few cases. Cross-sections typically moved under twofold, but at worst by over 10⁵ (in Ge). By the later, fuller set of those repeats, about one in nine distances between the minima, and one in seven Huang–Rhys factors, moved by 10% or more. Searching 26 crossings in all coordinates changed their barriers by about 20% of their mean, and lowered 5 by over 0.1 eV. In a small cell, VASP's HSE06 repeated 172 sums of the two relaxation energies to 0.3% of their mean in the wider gaps, and to 0.5% in the narrower. In one more it ended in another electronic state, and was 55% higher. A barrier that rests on an extended curve is rough. Searching 47 defects again, with three times the random moves, found a state that was over 0.1 eV lower at 5 of their 154 stable charges (3%), all in oxides.", "definitions": "Q is the mass-weighted distance along the straight line from the higher charge's minimum (x = 0) to the lower's (x = 1). A charge's relaxation energy is its energy at the other's structure above its own minimum. Its phonon energy is from the cell's curvature along Q about that minimum, and its Huang–Rhys factor counts the phonons in its relaxation. A barrier on the curves is the least classical energy at which the two states meet, with the carrier at its band's edge. Tunnelling or a crossing off the line can make a real activation energy far lower, and a repulsive centre's field adds to it. Marcus's is (released − λ)²/4λ, for the mean relaxation energy λ, where the two are within twofold. A capture is inverted if it releases more than the final charge's relaxation energy. Light's energies are vertical ones, between the level and that band's edge. They're given where they lie in the gap and both charges keep the carrier on the defect, and don't show that it glows. A width is at half height, for a Gaussian. It takes one vibration along the line for all those in the cell, and so is narrower than they would give wherever soft and stiff ones both take part. A cross-section is for direct capture by many phonons alone, into one final structure, and is the coefficient over √(3kT/m), with the density-of-states mass. It leaves out capture through excited or hydrogen-like states, other vibrations, Auger capture and light, so a real one can be far larger. The carrier is taken to be in its band, though many oxides trap holes by themselves. A host's atom between the sites, with an empty site beside it, has sometimes just swung aside by about 1 Å, with its bonds whole. A small v is a vacancy.", "notes_with_values_in_HSE06_unless_they_name_another_method": ["Some of these results are doubtful; see the notes after them."], "band_gap_eV": {"HSE06": 2.54, "DD-r²SCAN": 3.35, "HISS": 3.46, "r²SCAN": 1.26}, "level_above_valence_band_eV": {"HSE06": 2.33, "DD-r²SCAN": 2.56, "HISS": 2.75, "r²SCAN": 1.32}, "distance_between_the_minima_u½Å": {"HSE06": 8.34, "DD-r²SCAN": 8.21, "HISS": 7.59, "r²SCAN": 11.11}, "longest_move_of_an_atom_Å": {"HSE06": 0.84, "DD-r²SCAN": 0.85, "HISS": 0.85, "r²SCAN": 0.86}, "part_of_each_relaxation_energy_from_ions_beyond_the_cell_eV": 0.21, "states": [{"charge": 1, "net_spin_μB": 2, "structure_in_HSE06": "One Ir lies 0.35 Å from a 4-fold site of Zn, with 5 O at 2.01 to 2.15 Å. Of the host's other atoms, these have drawn apart: O–Zn from 1.98 to 3.22 Å.", "relaxation_energy_eV": {"HSE06": 1.51, "DD-r²SCAN": 1.52, "HISS": 1.68, "r²SCAN": 0.94}, "phonon_energy_meV": {"HSE06": 35, "DD-r²SCAN": 35, "HISS": 39, "r²SCAN": 30}, "Huang_Rhys_factor": {"HSE06": 40.0, "DD-r²SCAN": 41.0, "HISS": 41.0, "r²SCAN": 28.0}}, {"charge": 0, "net_spin_μB": 3, "structure_in_HSE06": "One Ir lies on a 4-fold site of Zn, with 4 O at 2.13 to 2.15 Å.", "relaxation_is_a_rough_one_from_an_extended_curve_in": "HSE06, DD-r²SCAN, HISS and r²SCAN", "relaxation_energy_eV": {"HSE06": 2.03, "DD-r²SCAN": 2.25, "HISS": 2.35, "r²SCAN": 1.58}, "phonon_energy_meV": {"HSE06": 32, "DD-r²SCAN": 33, "HISS": 36, "r²SCAN": 25}, "Huang_Rhys_factor": {"HSE06": 60.0, "DD-r²SCAN": 64.0, "HISS": 62.0, "r²SCAN": 58.0}}], "electron_capture": {"reaction": "Ir_Zn(+1) + e⁻ → Ir_Zn(0)", "centre": "attractive", "energy_released_eV": {"HSE06": 0.22, "DD-r²SCAN": 0.79, "HISS": 0.71, "r²SCAN": -0.06}, "barrier_rests_on_an_extended_curve_in": "DD-r²SCAN", "Marcus's_barrier_eV": {"HSE06": 0.34, "DD-r²SCAN": 0.16, "HISS": 0.21, "r²SCAN": 0.35}, "absorbed_light_that_frees_the_carrier_eV": {"HSE06": 1.72, "DD-r²SCAN": 2.31, "HISS": 2.39, "r²SCAN": 0.87}, "doubts_on_the_cross_section": "The coupling is that of one of several orbitals of nearly the same energy, so the carrier's own may differ. An attractive centre often captures much faster through its hydrogen-like states.", "direct_multiphonon_cross_section_at_300_K_cm²": {"HSE06": "under 1e-24", "DD-r²SCAN": 2.8e-21, "HISS": 2.8e-22}, "in_HSE06": {"coupling_eV_per_u½Å": 0.018, "coupling_taken_at": "Ir_Zn(0)", "Sommerfeld_factor_at_300_K": 8.9}}, "hole_capture": {"reaction": "Ir_Zn(0) + h⁺ → Ir_Zn(+1)", "centre": "neutral", "energy_released_eV": {"HSE06": 2.33, "DD-r²SCAN": 2.56, "HISS": 2.75, "r²SCAN": 1.32}, "barrier_rests_on_an_extended_curve_in": "HSE06, DD-r²SCAN and HISS", "Marcus's_barrier_eV": {"HSE06": 0.04, "DD-r²SCAN": 0.06, "HISS": 0.07, "r²SCAN": 0.0}, "emitted_light_eV": {"HSE06": 0.82, "DD-r²SCAN": 1.04, "HISS": 1.07, "r²SCAN": 0.39}, "its_width_at_0_K_eV": {"HSE06": 0.31, "DD-r²SCAN": 0.32, "HISS": 0.33, "r²SCAN": 0.29}, "doubts_on_the_cross_section": "The coupling along the line is very weak, as it is where symmetry forbids it, so other vibrations, or a band just past the edge, may carry the capture. In HSE06, DD-r²SCAN and HISS the curves cross close to the minimum at which the coupling was taken, where a coupling that is linear in the move vanishes, so the cross-section may be off tenfold or more, mostly by being too small. The coupling is that of one of several orbitals of nearly the same energy, so the carrier's own may differ.", "direct_multiphonon_cross_section_at_300_K_cm²": {"HSE06": 3.2e-22, "DD-r²SCAN": 4.5e-24, "HISS": 3.6e-24}, "its_range_among_the_hybrids_in_decades": 1.9, "in_HSE06": {"coupling_eV_per_u½Å": 0.002, "coupling_taken_at": "Ir_Zn(0)", "Sommerfeld_factor_at_300_K": 1.0, "coefficient_at_300_K_cm³_per_s": 2.8e-15, "cross_section_cm²": {"150 K": 1.3e-22, "450 K": 9.9e-22}, "its_activation_energy_near_300_K_eV": 0.06}}, "agreement_between_methods": {"the_level_lies": {"in the gap's upper half": "HSE06, DD-r²SCAN and HISS", "outside the gap": "r²SCAN"}, "the_lower_barrier_on_the_curves_is": {"the hole's": "HSE06 and r²SCAN", "the electron's": "DD-r²SCAN and HISS"}, "the_electron's_capture_is": {"not inverted": "HSE06, DD-r²SCAN, HISS and r²SCAN"}, "the_hole's_capture_is": {"inverted": "HSE06, DD-r²SCAN, HISS and r²SCAN"}, "range_of_λ_among_the_hybrids_as_percent_of_its_mean": 13}, "atoms_in_HSE06": {"orbital_that_takes_the_carrier": "By Löwdin's projections at x = 0.5 and one k-point, which can make like atoms differ, it has 60% on Ir1 (mostly d), 15% on O3 (mostly p), 6% on O2 (mostly p) and 6% on O1 (mostly p), and 1% on the half of the atoms that is furthest from the defect.", "bonds_and_near_distances_that_change_most_Å_from_+1_to_0": ["O4–Zn1 3.220 → 1.985", "O4–Ir1 2.098 → 3.307", "O1–Ir1 2.011 → 2.153", "O2–Ir1 2.013 → 2.132", "Zn1–O6 1.896 → 1.968", "Zn1–O7 1.896 → 1.967"], "columns": "atom | place at x = 0, in Å from the defect's middle | move to x = 1, in Å | moments at x = 0 and 1, in μB | Bader charges likewise", "nearest_atoms": ["Ir1 | 0.00 0.00 0.00 | 0.10 -0.09 0.37 | 1.41 2.27 | 1.38 0.96", "O1 | 0.21 1.98 -0.25 | -0.08 -0.06 -0.13 | 0.13 0.14 | -1.20 -1.24", "O2 | -1.61 -1.18 -0.26 | -0.01 0.09 -0.14 | 0.13 0.14 | -1.20 -1.23", "O3 | 0.08 -0.04 2.09 | 0.05 -0.02 0.41 | 0.01 0.12 | -1.22 -1.24", "O4 | 0.07 -0.04 -2.10 | 0.06 -0.03 -0.84 | -0.01 0.01 | -1.22 -1.30", "O5 | 1.85 -1.07 -0.25 | 0.01 0.00 -0.14 | 0.18 0.14 | -1.22 -1.24", "Zn1 | 0.13 -0.08 -5.32 | 0.00 0.01 0.39 | 0.00 0.00 | 1.28 1.30", "O6 | -1.50 -1.02 -5.52 | 0.01 0.02 -0.02 | 0.00 0.00 | -1.30 -1.31", "O7 | 1.76 -1.02 -5.52 | -0.01 0.02 -0.01 | 0.00 0.00 | -1.30 -1.31"]}, "curves_in_HSE06": {"columns": "x | Q in u½Å | the cell's energy in eV above its own minimum, of Ir_Zn(+1) | of Ir_Zn(0). Brackets mark a point that the curve leaves out, as one charge's electrons are changing their state there or before it, and a dash one that wasn't obtained.", "points": ["-0.36 | -3.04 | 2.609 | (3.250)", "-0.29 | -2.43 | 1.450 | (2.096)", "-0.21 | -1.75 | 0.630 | (1.277)", "-0.15 | -1.29 | 0.300 | (0.948)", "0.00 | 0.00 | 0.000 | (0.646)", "0.12 | 1.04 | 0.105 | (0.748)", "0.25 | 2.08 | 0.322 | (0.958)", "0.38 | 3.13 | 0.555 | 1.016", "0.50 | 4.17 | 0.758 | 0.766", "0.62 | 5.21 | 0.912 | 0.515", "0.75 | 6.25 | 1.025 | 0.279", "0.88 | 7.29 | 1.129 | 0.087", "1.00 | 8.34 | 1.297 | 0.000", "1.17 | 9.74 | (1.830) | 0.289", "1.23 | 10.27 | – | 0.639", "1.32 | 10.98 | – | 1.468", "1.39 | 11.58 | – | 2.684"]}, "host_crystal": {"primitive_cell_Å": ["3.2354 0.0000 0.0000", "-1.6177 2.8020 0.0000", "0.0000 0.0000 5.2115"], "supercell_matrix": [[2, 4, -1], [1, -3, -1], [-4, -3, -1]], "nearest_image_Å": 12.4, "means_over_directions_in_r²SCAN": {"optical_permittivity": 4.36, "static_permittivity": 9.08, "mean_longitudinal_optical_phonon_meV": 70}, "masses_of_one_band_and_valley_in_HSE06": {"electron": {"density_of_states": 0.25, "harmonic_mean": 0.25}, "hole": {"density_of_states": 1.7, "harmonic_mean": 0.7}}}, "notes_on_the_results": {"notes_with_values_in_HSE06_unless_they_name_another_method": ["At the other charge's structure Ir_Zn(+1) has a lower electronic state than the one whose values are given: by 0.10 eV in HSE06 (net spin 4 μB), 0.19 eV in DD-r²SCAN (net spin 4 μB) and 0.16 eV in HISS (net spin 4 μB).", "When the lowest Ir_Zn(+1) was given an electron, a carrier stayed spread over the cell as it relaxed.", "In HSE06, DD-r²SCAN and HISS an atom moves by over 0.6 Å, so one straight vibration describes the change only roughly.", "In r²SCAN an atom ended over 0.25 Å from its start, so the values are for another structure than HSE06's.", "In r²SCAN the level lies outside the gap, so one of the two charges would give up its carrier to a band.", "In r²SCAN a curve has a hump between the minima, so the straight line is a poor path, and its barriers, phonon energies and cross-sections may be far off."]}, "run_times": ["HSE06 relaxation and search for lower electronic states in our DFT code, 4 runs (140 atoms): 37 to 50 s each on one H100.", "HSE06 in our DFT code: both charges' relaxations, the points of both curves, and the searches for lower electronic states (140 atoms): 358 s on one H100.", "HSE06 relaxation of the perfect supercell, and band edges in the primitive cell, in our DFT code (140 atoms): 13 s on one H200.", "HSE06 electron–phonon couplings with the band edges in our DFT code (140 atoms): 85 s on one H100.", "DD-r²SCAN in our DFT code: both charges' relaxations, the points of both curves, and the searches for lower electronic states (140 atoms): 483 s on one H100.", "DD-r²SCAN relaxation of the perfect supercell, and band edges in the primitive cell, in our DFT code (140 atoms): 16 s on one H100.", "HISS in our DFT code: both charges' relaxations, the points of both curves, and the searches for lower electronic states (140 atoms): 542 s on one H100.", "HISS relaxation of the perfect supercell, and band edges in the primitive cell, in our DFT code (140 atoms): 26 s on one H200.", "r²SCAN in our DFT code: both charges' relaxations, the points of both curves, and the searches for lower electronic states (140 atoms): 1,535 s on 32 vCPUs (AMD EPYC 9755).", "r²SCAN relaxation of the perfect supercell, and band edges in the primitive cell, in our DFT code (140 atoms): 19 s on 32 vCPUs (AMD EPYC 9755)."]}